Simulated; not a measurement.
{"what": "Modifying a surface, as before an etch: added HCl, on bare α-quartz SiO₂(0001), closed by siloxane bridges", "coverage": "4 HCl molecules in the cell, which is 2.8 per nm², or 4/7 for each (1×1) cell of the unreconstructed face", "series": "The coverage changes, through 1, 2, 4, 5, 7 and 10 in the cell.", "method": "Plane-wave PAW DFT in our DFT code, with a smooth cutoff centred on 570 eV, a Γ-centred 2×2 mesh, a dipole correction, and Gaussian smearing of 0.02 eV, extrapolated to zero. Slabs and gases were relaxed in r²SCAN+rVV10. RPBE, rev-vdW-DF2 and HSE06 are single points on the r²SCAN+rVV10 structures and lattice, and of those only rev-vdW-DF2 has dispersion. The cell keeps the untreated lattice, so a modified layer can be strained. Energies have no zero-point, thermal or spin–orbit terms, and none is a barrier. Each slab's energy had a search for lower electronic states, spin-polarised ones included (a lighter one in HSE06). Each gas is the lowest of a few shapes, in each functional's own lowest spin, which needn't be the measured ground state.", "starting_surface": "H₁₄O₇₇Si₃₅, over 143.6 Å². The slab was cut from the bulk crystal, with five planes of Si. Its lowest layers are held at the bulk's places, and their cut bonds are capped with OH. Its top was annealed with the learned potential PET-MAD-S 1.6, and r²SCAN+rVV10 then chose among several forms. Its highest filled level lies at its back.", "search": "Basin hopping with short anneals, on the learned potentials PET-MAD-XS and PET-MAD-S (1.6), which have no spin, tried 5,405 structures, with the added atoms on the surface, in its bonds and beneath it. From the lowest, 200 more were tried on another learned potential. The lowest structures at a lower coverage (repeated at other sites), at a neighbouring coverage (after a further search) and with other added elements were also tried here, first on a learned potential. The structure shown was missed by this coverage's own search, and made by repeating a lower coverage's changes at other sites. The surface's own atoms could move, but none was added or lost. A structure didn't count if a molecule had come off (but for a hydride that hydrogen bonds hold), if two like added atoms had bonded, if one lay among the held atoms, or if it stood over 6 Å above the starting top. DFT calculated 20 of them and relaxed 14, with PET-MAD-S choosing the optimiser's steps. The lowest in this cell needn't be the real surface's form, nor one that it can reach.", "known_errors": "This surface's values haven't been checked against measurements. On elemental metals, r²SCAN+rVV10 overbound 14 measured adatoms by a mean 12% of their bonds (0.41 eV), and RPBE erred by 5%. Against nine measured enthalpies of reactions among main-group gases, the bare electronic energies were off by a mean 2% (0.16 eV) in r²SCAN+rVV10, 8% in RPBE, 5% in rev-vdW-DF2 and 2% in HSE06. Against four of tungsten's fluorides, which also lack spin–orbit coupling, r²SCAN+rVV10 overbound by a mean 7% (0.9 eV). Removal energies haven't been checked against measurements, and aren't etch rates. They can jump by several eV between coverages, with how well the hole heals. Of about 1,600 whose remaining atoms another calculation also reached, a fifth were over 10% lower with the rest in its lowest known form. RPBE's removal energies can be far below the others'. In one test each on Si, TiN and HfO₂, relaxing the slabs in RPBE at its own volume raised them by 1, 5 and 19% (up to 0.65 eV), which closed under a fifth of that difference. A second search, twice as hard and from another seed, ended over 0.05 eV a cell above or below the first in 3 of 78 plain overlayers, and in 33 of 76 rebuilt layers. Those 33 differed by a median 3% of the mean reaction energy (0.04 eV), and four by over 10%. On the same structures and one k-point, VASP differed from our DFT code by a mean 0.7% in both 173 reaction energies (0.01 eV) and 100 removal energies (0.03 eV). Lower structures can still have been missed. A rebuilt layer's shift of levels depends on the structure that its search ended in, which all the methods share. In 76 such layers a second search moved it by a mean 22% (0.24 eV) in r²SCAN+rVV10, and by up to 2 eV, with a change of sign. It moved 78 plain overlayers' shifts by a mean 4%, and seven of those by 0.05 to 0.5 eV.", "lowest_structure_in_r²SCAN+rVV10": "Back bonds broken in the cell: 4. Added atoms that lie beneath a neighbour, other than H on N, O or a halogen: 0. Atoms other than H, N, O, S and halogens that lie over 1.2 Å from the starting places that they best match: 4 Si (up to 1.4 Å). Still whole: 0 of the 4 HCl.", "reaction_energies_eV (negative is downhill)": [{"reaction": "HCl(g) → HCl(surface, split or whole)", "mean_from_the_starting_surface": {"r²SCAN+rVV10": -0.76, "RPBE": -0.56, "rev-vdW-DF2": -0.75, "HSE06": -0.61}, "methods_on_its_sign": "they agree", "mean_from_2_to_4_in_the_cell": {"r²SCAN+rVV10": -0.68, "RPBE": -0.46, "rev-vdW-DF2": -0.67, "HSE06": -0.51}}], "taking_off_an_atom": {"about": "The energy to take one atom of the surface into the gas, alone or with ligands from within 5 Å. PET-MAD-S ranked up to 12 unlike atoms that have enough within that reach, mostly with only their own and the nearest others, and DFT relaxed what the easiest of those left behind. That had no further search, so each value is an upper bound on its reaction's energy in this cell. A lone atom was taken from a modified site. Bonds and moves are net changes, since a like atom can drop into the hole. Only these products were tried.", "from_this_surface": [{"leaves_as": "H₂O(g)", "its_unpaired_electrons_in_r²SCAN+rVV10": 0, "energy_eV": {"r²SCAN+rVV10": 2.22, "RPBE": 2.08, "rev-vdW-DF2": 2.15, "HSE06": 2.13}, "methods_on_the_sign": "they agree", "bonds_cut": {"Si–O": 2, "O–H": 2}, "net_bonds_gained_by_the_rest": {"Si–O": 2}, "its_ligands": "It had none of its 2 ligands, and took 2 from other atoms.", "atoms_tried": 12, "largest_move_of_the_rest_Å": 2.78, "with_the_rest_in_its_lowest_known_form": {"about": "Another calculation reached a lower structure of the remaining atoms, by taking H₂O off the surface with added HCl (4 in the cell), in another structure of that surface. Getting there from this one may take several hops, which weren't calculated.", "energy_eV": {"r²SCAN+rVV10": 1.93, "RPBE": 0.77, "rev-vdW-DF2": 1.64, "HSE06": 1.42}}}]}, "the_modified_layer": {"about": "All in r²SCAN+rVV10, as means over each group. For the surface's own atoms, two numbers are the values before and after the modification. Bonds are judged by distance. A back bond joins two of the starting surface's atoms, other than H and terminal groups, and counts as broken once it's 25% longer or another atom has gone into it. ICOHP (more negative for a stronger covalent bond, and not a bond energy) and the bond order ICOBI come from our DFT code's own, still provisional projection, and compare only between bonds of the same elements. Bader's charges are left out where their basins are in doubt. Löwdin's depend on the projection, and show only trends.", "added_atoms": [{"atoms": "4 Cl, bonded to 1 Si", "height_over_those_Å": 1.98, "Bader_charge_e": -0.78, "Löwdin_charge_e": -0.22, "Cl–Si": {"length_Å": 2.017, "ICOHP_eV": -8.4, "ICOBI": 0.93}}, {"atoms": "4 H, bonded to 1 O", "height_over_those_Å": 0.21, "Bader_charge_e": 0.64, "Löwdin_charge_e": 0.39, "H–O": {"length_Å": 0.97, "ICOHP_eV": -9.6, "ICOBI": 0.73}}], "lowest_and_highest_added_atom_over_the_starting_top_Å": [-2.63, 2.69], "mean_distance_to_the_nearest_like_added_atom_Å": {"H": 4.66, "Cl": 4.49}, "the_surface's_atoms": [{"atoms": "4 O, bonded to 1 H of the added atoms", "rise_Å": -0.54, "Bader_charge_e": [-1.68, -1.49], "change_of_Löwdin_charge_e": 0.06, "back_bonds_an_atom": {"before": 2.0, "kept": 1.0, "broken": 1.0}, "kept_back_bonds": {"to": "Si", "length_Å": [1.623, 1.602], "ICOHP_eV": [-8.95, -9.52], "ICOBI": [0.75, 0.825]}}, {"atoms": "4 Si, bonded to 1 Cl of the added atoms", "rise_Å": 1.32, "Bader_charge_e": [3.35, 3.3], "change_of_Löwdin_charge_e": -0.14, "back_bonds_an_atom": {"before": 4.0, "kept": 3.0, "broken": 1.0}, "kept_back_bonds": {"to": "O", "length_Å": [1.607, 1.611], "ICOHP_eV": [-9.12, -8.82], "ICOBI": [0.758, 0.747]}}], "broken_back_bonds_in_the_cell": 4}, "levels_eV": {"about": "The edges are the highest filled and lowest empty levels on the mesh, from the vacuum over the top face. The whole slab's are often states of its untreated back, so the upper half's take only levels with a third or more of their weight above about the starting slab's middle, and can jump by 1 eV or more as a level crosses that share. They are a thin slab's, which may be surface states, and aren't the bulk's ionisation energy or electron affinity.", "edges": {"r²SCAN+rVV10": {"before": {"whole_slab": [-8.75, -2.26], "upper_half": [-8.84, -1.56]}, "after": {"whole_slab": [-8.47, -2.08], "upper_half": [-8.47, -2.08]}}, "HSE06": {"before": {"whole_slab": [-9.69, -1.99], "upper_half": [-9.74, -1.36]}, "after": {"whole_slab": [-9.35, -1.79], "upper_half": [-9.35, -1.79]}}}, "rise_of_the_vacuum_level_over_the_held_atoms'_potential": {"r²SCAN+rVV10": -0.22, "RPBE": -0.18, "rev-vdW-DF2": -0.24, "HSE06": -0.23}}, "other_structures": {"others_that_r²SCAN+rVV10_relaxed_to_within_0.01_to_0.2_eV_a_cell": 1, "some_with_other_sites_or_bonds (which needn't be the next lowest)": [{"r²SCAN+rVV10_energy_above_this_one_eV_a_cell": 2.1, "added_atoms": "4 Cl bonded to 1 H; 4 H bonded to 1 Cl. Broken bonds of the surface's own: 0."}]}, "structure": {"about": "Relaxed in r²SCAN+rVV10, in Cartesian Å, and without its 49 deepest atoms.", "cell": [[12.878, 0.0, 0.0], [-6.439, 11.153, 0.0], [0.0, 0.0, 27.0]], "added": ["Cl 2.68 8.98 12.63", "Cl 3.90 4.30 12.60", "Cl -1.57 10.74 12.59", "Cl 8.18 2.39 12.57", "H 3.36 5.57 7.37", "H 4.34 0.85 7.37", "H 2.28 10.23 7.31", "H 7.79 3.84 7.30"], "others": ["Si 2.97 9.28 10.66", "Si 8.47 2.84 10.63", "Si 3.95 4.52 10.60", "Si -1.57 10.92 10.58", "O 9.83 3.69 10.43", "O 4.33 10.10 10.41", "O 5.24 5.39 10.16", "O 6.15 0.63 10.12", "O 3.54 0.51 10.10", "O 7.22 3.69 10.09", "O 2.64 5.28 10.09", "O 1.71 10.07 10.04", "O 0.62 6.91 9.96", "O 1.51 2.15 9.94", "O -3.99 8.55 9.90", "O -1.49 9.47 9.89", "O 4.02 3.07 9.89", "O 3.10 7.87 9.88", "O -1.98 6.89 9.81", "O -1.12 2.05 9.76", "O 6.26 8.43 9.75", "O 8.59 1.49 9.75", "O -0.70 4.63 9.70", "O -6.19 11.01 9.63", "O 7.67 6.24 9.62", "Si 3.03 1.89 9.45", "Si 2.13 6.67 9.45", "Si -1.80 3.48 9.44", "Si 6.63 5.03 9.43", "Si 7.57 0.29 9.43", "Si 5.59 9.86 9.42", "Si -2.50 8.35 9.33", "Si -0.65 6.18 9.27", "Si 0.25 1.42 9.23", "Si 7.63 7.81 9.21", "O 10.66 3.52 7.90", "O 5.16 9.88 7.88", "O 6.42 4.82 7.84", "O 7.41 0.10 7.83", "O 2.99 1.75 7.82", "O 2.08 6.52 7.81", "O -2.55 8.30 7.72", "O -0.49 6.34 7.65", "O 0.41 1.62 7.61", "O 7.76 7.97 7.58", "O 4.82 0.01 7.28", "O 3.83 4.73 7.24", "O 2.73 9.43 6.99", "O 8.24 3.05 6.98", "Si 0.85 6.25 6.75", "Si 1.77 1.48 6.74", "Si -3.74 7.87 6.71", "Si -0.16 11.04 6.66", "Si 5.31 4.63 6.65", "Si 9.81 3.06 6.62", "Si 4.29 9.43 6.61", "O -3.66 6.35 6.15", "O 10.13 1.55 6.15", "O 4.59 7.92 6.14", "O -4.59 11.14 6.13", "O 0.91 4.77 6.12", "O 5.44 3.13 6.09", "O -0.05 9.54 6.09", "O 1.02 7.27 5.52", "O 1.96 2.49 5.51", "O 5.70 5.68 5.48", "O 6.63 0.90 5.46", "O -3.61 8.83 5.44", "O 10.26 4.06 5.43", "O 4.75 10.43 5.41", "Si -3.97 10.30 4.89", "Si 1.54 3.93 4.89", "Si 0.63 8.71 4.89", "Si 6.14 2.33 4.89", "Si 5.22 7.11 4.89", "Si 10.74 0.74 4.89", "Si -3.05 5.52 4.89"]}, "run_times": ["r²SCAN+rVV10 relaxation of the starting surface in our DFT code, with other functionals' single points (126 atoms): 661 s on 16 vCPUs (AMD EPYC).", "r²SCAN+rVV10 relaxations of a gas in our DFT code, with other functionals' single points, 2 runs (2 to 3 atoms): 291 to 800 s each on 8 vCPUs (AMD EPYC).", "relaxations with the treatment undone, on the learned potential PET-MAD-S (1.6): 42 s on 16 vCPUs (Intel Xeon 6975P-C).", "HSE06 single points in our DFT code, from r²SCAN+rVV10's states (126 atoms): 1,270 s on 32 vCPUs (Intel Xeon).", "basin hopping on the learned potentials PET-MAD-XS and PET-MAD-S (1.6), 3 runs (134 atoms): 2,441 to 2,849 s each on 16 vCPUs (AMD EPYC, Intel Xeon).", "random changes to structures, with no calculation: 10 s on 4 vCPUs (AMD EPYC).", "relaxations with a learned potential, and not DFT, 5 runs (134 atoms): 1 to 32 s each on one shared H100.", "r²SCAN+rVV10 relaxations of a coverage's candidates in our DFT code, with other functionals' single points, 3 runs (134 atoms): 326 to 3,554 s each on 16 vCPUs (AMD EPYC, Intel Xeon).", "r²SCAN+rVV10 relaxations of the surfaces that products leave behind, in our DFT code, with other functionals' single points (131 atoms): 583 s on 16 vCPUs (AMD EPYC).", "HSE06 single points in our DFT code, from r²SCAN+rVV10's states (134 atoms): 58 s on one H100."]}